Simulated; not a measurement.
{"formula": "BiCo2F9", "space_group": "C2", "property": "magnetic ground state among collinear orders", "method": {"name": "r²SCAN+U (U = 2.3 eV on Co)", "program": "dft", "known_error": "On oxides and halides with a U in our tests, it told rightly whether a magnet has a net moment or is an antiferromagnet in 158 of 184, missed measured ordered moments by 0.3 μB on average, and gave an order to 10 of 11 that really have none. Its competing phases and elements may have used one too. Put on one zero, their energies agreed within 0.13 meV per atom in nine of ten, but about one magnetic run in fifty ended in another state."}, "notes": ["The moments are spins alone, and a site's is that within a sphere whose radius is about 0.4 of its atom's shortest bond.", "A label such as F5 counts that element's sites, in the structure's order.", "The values with spin–orbit coupling rest on a further run, with no atom moved and the spins started along c. All the others leave it out.", "In our tests on five chlorides and bromides, the gap in r²SCAN with a U was up to 1.5 eV too narrow. We have tested no fluoride, whose gap may be several eV too narrow.", "With a U, an order of the d orbitals can distort a crystal far more than it really does."], "caution": "Some of these results are doubtful; see the notes after them.", "structure": {"cell": {"a": 8.575, "b": 5.222, "c": 7.346, "beta": 90.66}, "sites": [["Bi", "2a", 0, 0, 0], ["Co", "4c", 0.1688, 0.4986, 0.3539], ["F", "2b", 0, 0.6259, 0.5], ["F", "4c", 0.0213, 0.3375, 0.2079], ["F", "4c", 0.1612, 0.7841, 0.1806], ["F", "4c", 0.1749, 0.8499, 0.8032], ["F", "4c", 0.1907, 0.1859, 0.5063]], "relaxed_in": "r²SCAN+U (U = 2.3 eV on Co)", "starting_structure": "a calculated one, made by putting other elements into a structure from the Materials Project or the Crystallography Open Database and relaxing it with the learned potential PET-OMat"}, "values": {"magnetic_order": "antiferromagnetic", "kind_of_order_is_decided_in_this_method": true, "net_moment_μB_per_formula_unit": 0.0, "site_moments_μB": {"Co": [3.11, -3.11], "F5": [0.08, -0.08], "F3": [0.07, -0.07], "F2": [0.14, -0.14], "F4": [0.07, -0.07]}, "with_spin_orbit": {"sizes_of_spin_moments_μB": {"Co": 3.1}}, "without_it_on_the_same_k_points": {"sizes_of_spin_moments_μB": {"Co": 3.11}}, "list_of_orders": [{"order": "the ground state's order (spins opposed in all of the Co–Co pairs at 3.60 Å, all at 3.64 Å and all at 5.90 Å)", "energy_meV_per_magnetic_atom": -58}, {"order": "spins opposed in all of the Co–Co pairs at 3.60 Å, all at 3.64 Å and none at 5.90 Å", "energy_meV_per_magnetic_atom": -54}, {"order": "spins opposed in none of the Co–Co pairs at 3.60 Å, all at 3.64 Å and all at 5.90 Å", "energy_meV_per_magnetic_atom": -44}, {"order": "spins opposed in none of the Co–Co pairs at 3.60 Å, all at 3.64 Å and none at 5.90 Å", "energy_meV_per_magnetic_atom": -43}, {"order": "parallel spins", "energy_meV_per_magnetic_atom": 0}]}, "ground_state": {"method": "r²SCAN+U", "program": "dft", "energy_above_hull_meV_per_atom": 44}, "notes_on_the_results": {"notes": ["By their coarse meshes of k-points, the list's energies can be several meV off.", "The crystal's relaxation began in space group P321 with 12 atoms in the primitive cell, and didn't keep that symmetry.", "Spins are opposed in all of the Co–Co pairs at 3.62 Å and in all at 3.65 Å. The spins form alternating (001) layers, 2.1 to 5.2 Å apart. The pairs that F bridges at over 140° are Co–F–Co at 3.65 Å (143°), all opposed.", "This is the lowest state found from 15 collinear starts. The list's distances and energies, per Co, are from rougher runs with fewer k-points, on the structure relaxed from parallel spins. With the two compared states relaxed and with the full k-points, this state lies 61 meV per Co below parallel spins. The list leaves out further states, from −24 up.", "The electrons with a U may settle in several states, and this is the lowest that a search found in this cell. The orbitals with a U have less symmetry than the starting structure, and the atoms were free to follow. A run that starts from free atoms' orbitals, with high parallel spins, ends instead in another insulating state. That lies 6 meV per atom above the lowest state that a search of the orbitals finds, with both on a starting guess that a learned potential had relaxed and DFT hadn't."]}}